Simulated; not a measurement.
{"formula": "MnNbO4", "space_group": "P2/c", "property": "relaxed structure and formation energy", "method": {"name": "r²SCAN+U (U = 1.7 eV on Mn)", "program": "dft", "known_error": "On oxides and halides with a U in our tests, it missed measured formation enthalpies by 0.03 eV per atom and volumes by 1% on average. Its competing phases and elements may have used any of our builds. Put on one zero, their energies agreed within 0.13 meV per atom in nine of ten, but about one magnetic run in fifty ended in another state."}, "notes": ["A learned potential took the relaxation's first steps, and DFT finished it. No distortion of lower symmetry was looked for, except any that an order of spins or orbitals brings, so the crystal may be unstable against one.", "The hull is built from a list of measured and predicted phases of these elements, in the same method. Most of those were relaxed by a learned potential and then loosely by DFT, which in a few left the potential's cell as it was.", "The energies of the metals with a U, and of O₂, F₂ and Cl₂, each have a shift that is fitted to measured formation enthalpies.", "A label such as O1 counts that element's sites, in the structure's order.", "The formation energy is relative to Mn's fitted energy, bcc Nb and O₂'s fitted energy.", "Its gap is called direct or indirect in the zone of the magnetic cell, which is twice as large as the crystal's primitive cell and folds its bands.", "In our tests on oxides, the gap in r²SCAN with a U missed measured ones by 0.5 eV on average, and was about as often too wide as too narrow.", "r²SCAN+U can choose the wrong magnetic order, or give one to a crystal that really has none."], "caution": "Some of these results are doubtful; see the notes after them.", "structure": {"cell": {"a": 4.665, "b": 5.686, "c": 4.963, "beta": 91.63}, "sites": [["Mn", "2e", 0, 0.1595, 0.25], ["Nb", "2f", 0.5, 0.6724, 0.25], ["O", "4g", 0.2268, 0.1242, 0.5698], ["O", "4g", 0.278, 0.3861, 0.0721]], "relaxed_in": "r²SCAN+U (U = 1.7 eV on Mn)", "before_relaxation": {"source": "a calculated one from the Alexandria database", "space_group": "P2/c", "cell": {"a": 4.738, "b": 5.781, "c": 5.038, "beta": 91.55}, "sites": [["Mn", "2e", 0, 0.1614, 0.25], ["Nb", "2f", 0.5, 0.6732, 0.25], ["O", "4g", 0.2272, 0.1239, 0.5708], ["O", "4g", 0.2784, 0.3864, 0.0726]]}}, "values": {"formation_energy_eV_per_atom": -2.587, "energy_above_hull_meV_per_atom": 17, "band_gap_eV": 0.8, "gap_is_direct": true, "least_direct_gap_eV": 0.8, "density_g_per_cm3": 5.35, "volume_Å3_per_atom": 10.97, "magnetic_order": "antiferromagnetic", "kind_of_order_is_decided_in_this_method": true, "net_moment_μB_per_formula_unit": 0.0, "dimensions_of_bonding": 3, "is_polar": false, "nearest_neighbours_Å": {"Mn–O": 1.89, "Nb–O": 1.92}, "neighbours": {"Mn": "6 O (2 at 1.89, 2 at 2.05 and 2 at 2.14 Å) [MnO₆ octahedron, uneven bonds, angles 81 to 102°]", "Nb": "6 O (2 at 1.92, 2 at 1.96 and 2 at 2.11 Å) [NbO₆ octahedron, angles 78 to 106°]", "O1": "2 Mn at 1.89 and 2.14 Å and 1 Nb at 1.92 Å", "O2": "2 Nb at 1.96 and 2.11 Å and 1 Mn at 2.05 Å"}, "shortest_distances_of_other_pairs_Å": {"Mn–Mn": 3.07, "Nb–Nb": 3.16, "Mn–Nb": 3.49}, "lowest_mixture_of_other_formulas": [{"formula": "MnNb2O6", "space_group": "Pbcn", "share_of_atoms": 0.75, "formation_energy_eV_per_atom": -2.861, "structure_is_from": "the Materials Project"}, {"formula": "MnO2", "space_group": "P4_2/mnm", "share_of_atoms": 0.25, "formation_energy_eV_per_atom": -1.836, "structure_is_from": "the Materials Project"}], "energy_above_that_mixture_meV_per_atom": 17}, "measured": ["Measured on MnNbO4 (rutile, P42/mnm): density 5.02 g/cm³ (293 K, pycnometry)."], "notes_on_the_results": {"notes": ["In a separate calculation of its elastic constants at 0 K, a strain lowered the structure's energy, so it came out mechanically unstable. These values are for it undistorted.", "Through its 6 O, Mn shares edges with 2 Mn, and corners with 8 Nb. Through its 6 O, Nb shares edges with 2 Nb, and corners with 8 Mn.", "Another structure of this formula, one built by analogy in space group Cmmm, lies 2 meV per atom above the crystal, which counts as a tie, and its volume is about 4% larger.", "Occupations of the d shells' natural orbitals, out of 1 for each spin, with U = 1.7 eV on Mn: Mn, majority 1.00, 0.99 × 2, 0.97, 0.44 and minority 0.23, 0.15, 0.08, 0.07, 0.05.", "The electrons with a U may settle in several states, and this is the lowest that a search found in this cell."]}, "run_times": {"relaxation_and_ground_state": ["The learned potential PET-OMat, first guess at the structure, which DFT may not use (12 atoms): 9 s on 4 vCPUs (AMD EPYC).", "r²SCAN+U single point, 9 runs (spin-polarised): from 12 s (12 atoms, 72 k-points) to 18 s (12 atoms, 120 k-points, light settings) on 4 vCPUs (AMD EPYC), summing to 2.1 min.", "r²SCAN+U single point, 14 runs (spin-polarised): from 7 s (24 atoms, 48 k-points, light settings) to 22 s (24 atoms, 150 k-points) on 16 vCPUs (AMD EPYC), summing to 2.7 min.", "r²SCAN+U search for the lowest filling of the orbitals, 2 runs (spin-polarised, light settings): 11 s (24 atoms, 12 k-points) and 20 s (12 atoms, 3×3×3 k-mesh) on 4 vCPUs (AMD EPYC).", "r²SCAN+U relaxation, 2 runs (spin-polarised): 18 s (12 atoms, 150 k-points, 8 steps) and 27 s (24 atoms, 72 k-points, 6 steps) on 16 vCPUs (AMD EPYC).", "r²SCAN+U single point with band energies, 2 runs (24 atoms, 150 k-points, spin-polarised): 20 s (bands at 15 k-points) and 42 s (bands at 162 k-points) on 16 vCPUs (AMD EPYC).", "Together these used 83 vCPU-minutes."]}}